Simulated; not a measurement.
{"formula": "Sr2PdGa5", "space_group": "Cmcm", "property": "relaxed structure and formation energy", "method": {"name": "r²SCAN", "program": "dft", "known_error": "On alloys and other crystals with few anions or none in our tests, it missed measured formation enthalpies by 0.05 eV per atom and volumes by 1.5% on average. Its competing phases and elements may have used any of our builds. Put on one zero, their energies agreed within 0.13 meV per atom in nine of ten, but about one magnetic run in fifty ended in another state."}, "notes": ["A learned potential took the relaxation's first steps, and DFT finished it. No distortion of lower symmetry was looked for, except any that an order of spins or orbitals brings, so the crystal may be unstable against one.", "The hull is built from a list of measured and predicted phases of these elements, in the same method. Most of those were relaxed by a learned potential and then loosely by DFT, which in a few left the potential's cell as it was.", "In our tests the cohesive energies of 22 transition metals missed by 0.4 eV per atom on average, and a compound carries its elements' errors in proportion.", "The states at the Fermi level are averaged over about 0.1 eV.", "A label such as Sr1 counts that element's sites, in the structure's order.", "The formation energy is relative to fcc Sr (ferromagnetic in r²SCAN, unlike the real metal; the moments lower that metal by about 8 meV per Sr atom), fcc Pd (ferromagnetic in r²SCAN, unlike the real metal; the moments lower that metal by about 10 meV per Pd atom) and α-Ga.", "Our list of phases has no other structure of this formula, so none was compared."], "structure": {"cell": {"a": 4.396, "b": 17.127, "c": 9.246}, "sites": [["Sr", "4a", 0, 0, 0], ["Sr", "4c", 0, 0.1998, 0.25], ["Pd", "4c", 0, 0.5593, 0.25], ["Ga", "4c", 0, 0.412, 0.25], ["Ga", "8f", 0, 0.1869, 0.6092], ["Ga", "8f", 0, 0.3543, 0.5213]], "relaxed_in": "r²SCAN", "before_relaxation": {"source": "a calculated one from the Alexandria database", "space_group": "Cmcm", "cell": {"a": 4.434, "b": 17.198, "c": 9.387}, "sites": [["Sr", "4a", 0, 0, 0], ["Sr", "4c", 0, 0.1989, 0.25], ["Pd", "4c", 0, 0.5587, 0.25], ["Ga", "4c", 0, 0.4106, 0.25], ["Ga", "8f", 0, 0.1883, 0.6091], ["Ga", "8f", 0, 0.3539, 0.5236]]}}, "values": {"formation_energy_eV_per_atom": -0.554, "energy_above_hull_meV_per_atom": 84, "cohesive_energy_eV_per_atom": 3.29, "band_gap_eV": 0.0, "states_at_fermi_level_per_eV_per_atom": 0.25, "unenhanced_sommerfeld_coefficient_mJ_per_K2_per_mol_of_atoms": 0.58, "density_g_per_cm3": 6.01, "volume_Å3_per_atom": 21.76, "magnetic_order": "none", "dimensions_of_bonding": 3, "is_polar": false, "nearest_neighbours_Å": {"Pd–Ga": 2.52, "Ga–Ga": 2.6, "Sr–Ga": 3.19}, "neighbours": {"Sr1": "10 Ga (4 at 3.33, 2 at 3.36 and 4 at 3.53 Å) and 4 Pd at 3.35 Å", "Sr2": "13 Ga at 3.19 to 3.65 Å and 2 Pd at 3.26 Å", "Pd": "3 Ga (1 at 2.52 and 2 at 2.58 Å) and 6 Sr (2 at 3.26 and 4 at 3.35 Å)", "Ga1": "1 Pd at 2.52 Å, 6 Ga (2 at 2.70 and 4 at 3.07 Å) and 5 Sr (4 at 3.53 and 1 at 3.63 Å)", "Ga2": "6 Ga (3 at 2.60 to 2.61 and 3 at 2.98 to 3.07 Å) and 4 Sr (2 at 3.21, 1 at 3.33 and 1 at 3.36 Å)", "Ga3": "1 Pd at 2.58 Å, 4 Ga (2 at 2.61, 1 at 2.70 and 1 at 2.98 Å) and 5 Sr (2 at 3.19, 2 at 3.33 and 1 at 3.65 Å)"}, "lowest_mixture_of_other_formulas": [{"formula": "SrPdGa3", "space_group": "Cmcm", "share_of_atoms": 0.625, "formation_energy_eV_per_atom": -0.659, "structure_is_from": "the Materials Project"}, {"formula": "SrGa2", "space_group": "P6/mmm", "share_of_atoms": 0.375, "formation_energy_eV_per_atom": -0.602, "structure_is_from": "the Materials Project"}], "energy_above_that_mixture_meV_per_atom": 84}, "notes_on_the_results": {"notes": ["No moments survive from a start with parallel spins.", "Its electrons could fill whole bands, but these overlap the next by at least 1.24 eV."]}, "run_times": {"relaxation_and_ground_state": ["The learned potential PET-MAD, first guess at the structure, which DFT may not use (16 atoms): 13 s on 4 vCPUs (AMD EPYC).", "r²SCAN single point, 2 runs (16 atoms): 16 s (120 k-points, light settings) and 25 s (48 k-points, spin-polarised) on 4 vCPUs (Intel Xeon).", "r²SCAN single point, 2 runs (16 atoms): 9 s (270 k-points) and 13 s (120 k-points, spin-polarised, light settings) on 16 vCPUs.", "r²SCAN relaxation, 2 runs (16 atoms): 14 s (108 k-points, 5 steps) and 17 s (270 k-points, 3 steps) on 16 vCPUs (Intel Xeon).", "r²SCAN single point with band energies (16 atoms, 144 k-points, bands at 142 k-points): 33 s on 16 vCPUs (Intel Xeon).", "Together these used 27 vCPU-minutes."]}}